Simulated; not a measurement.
{"formula": "K2Te", "space_group": "Fm-3m", "property": "point defect", "of": {"defect": "F on Te's site"}, "method": {"name": "HSE06 supercell at one k-point, with the atoms held where r²SCAN+rVV10 left them after a search in PBEsol, and corrected for its size", "program": "VASP 6.6.1, with our DFT code for the band gap and the permittivities, and pydefect 0.10.1 for the correction"}, "notes": ["Charges from +1 to −1 were calculated, in a supercell of 48 atoms whose images lie 14.1 Å apart. There, at one mean-value k-point, away from Γ, VASP relaxed twelve defect structures with PBEsol, and then, with r²SCAN+rVV10, the best at each charge that the defect held. A relaxation stops, often at its first step in the second functional, once it is predicted to gain under 4 meV more in the first or 8 meV in the second, and that gain is counted. One that runs out of steps may have up to 50 meV left. The size correction (after Kumagai and Oba) uses a static permittivity of 5.4.", "The remaining notes are on the crystal's structure and ground state.", "The gap in r²SCAN+rVV10 is typically 20 to 30% too narrow, by our tests.", "With spin–orbit coupling a gap in r²SCAN+rVV10 is usually too narrow, so it needn't be nearer the real one than the gap without."], "caution": "Some of these results are doubtful; see the notes after them.", "structure": {"cell": {"a": 8.12}, "sites": [["K", "8c", 0.25, 0.25, 0.25], ["Te", "4a", 0, 0, 0]], "relaxed_in": "r²SCAN+rVV10", "starting_structure": "a measured one from the Crystallography Open Database"}, "values": {"host_band_gap_eV": 2.99, "stable_charges": [1, 0], "transition_levels": [{"charges": "+1/0", "above_valence_band_eV": 2.27, "below_conduction_band_eV": 0.73}]}, "ground_state": {"method": "r²SCAN+rVV10", "program": "our DFT code", "energy_above_hull_meV_per_atom": 0, "magnetic_order": "none"}, "notes_on_the_results": {"notes": ["VASP then ran HSE06 on three of the defect's structures and on the perfect cell, with the atoms held. Those are the states that were stable in r²SCAN or might become so, and the hybrid hasn't tested any other charge. The valence-band top is the perfect cell's highest level, moved by r²SCAN's step from its k-point to the true top, and the gap of 3.0 eV is HSE06's by our DFT code. These values leave out spin–orbit coupling, which narrows the ground state's gap by 0.21 eV.", "As the Fermi level rises through the gap, the defect's charge goes from +1 to 0. (+1/0) lies 2.27 eV above the valence-band top and 0.73 eV below the conduction-band bottom. No negative state was found to be stable in the gap (though the crossing (0/−1) lies only 0.08 eV inside the conduction band).", "Counting from the valence-band top, the study from r²SCAN+rVV10's energies, in the same gap, has (+1/0) at 2.07 eV.", "At a charge of +1, it has 4 K at 2.70 Å, where Te had 8 K at 3.52 Å (of which 4 K are now 4.85 Å away), and lies 1.4 Å off the site. At a charge of 0, with one unpaired electron and 54% of the atoms' spin on four K, it has 4 K at 2.62 Å, where Te had 8 K at 3.52 Å (of which 4 K are now 5.12 Å away), and lies 2.0 Å off the site.", "At a charge of 0 it has moved so far that it is really an interstitial beside a vacancy. Only the nearest neighbours are listed, so longer bonds may be left out.", "HSE06 often makes so wide a gap too narrow, by a few tenths of an eV or, in the widest, by over 2 eV, so levels may lie further from one edge or both than is given, and one just inside the true gap may be missed.", "Another form of this crystal is 1 meV per atom lower, so this one may be unstable to a distortion that this supercell can't hold."], "on_the_method": {"known_error": "Twenty donors' levels were 0.13 eV from measured ones on average, but the eight deeper than 0.1 eV were 0.3 off and the worst 1.2."}}, "run_times": {"this_property": ["Our DFT code, r²SCAN single point, 2 runs (3 atoms): 4 s (4×4×4 k-mesh) and 4 s (7×7×7 k-mesh) on 4 vCPUs (AMD EPYC).", "Our DFT code, r²SCAN single point with band energies, 2 runs (3 atoms, 4×4×4 k-mesh): 3 s (bands at 12 k-points) and 4 s (bands at 33 k-points) on 4 vCPUs (AMD EPYC).", "Our DFT code, HSE06 single point with band energies (3 atoms, 4×4×4 k-mesh, bands at 1 k-point): 10 s on 16 vCPUs (AMD EPYC).", "Our DFT code, r²SCAN single point with band energies (3 atoms, 5×5×5 k-mesh, bands at 4 k-points): 5 s on 4 vCPUs (AMD EPYC).", "Our DFT code, r²SCAN DFPT Γ-point phonons, permittivity and Born charges with their ground state (3 atoms, 5×5×5 k-mesh, further k-points of its own for the field's response): 17 s on 4 vCPUs (AMD EPYC).", "pydefect, finite-size charge corrections, 12 runs: 2 s each on 4 vCPUs, summing to 24 s.", "Its runs, timed or not, include those on the perfect crystal, and the semilocal search for the defect's structures."]}}